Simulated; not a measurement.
{"formula": "TlHgMnCl5", "space_group": "C2/c", "property": "refractive index and optical absorption", "method": {"name": "r²SCAN+U+rVV10 by independent particles, moved to HSE06's gap, without excitons, local fields, phonons or spin–orbit coupling", "program": "dft", "known_error": "We have no test on magnets, and in our tests on 54 other crystals with direct gaps over 1.2 eV, it missed the refractive index measured below the gap by 3% on average."}, "notes": ["In a magnet one shift for all transitions is crude, and those within an ion's own shell, which colour many such crystals, are missing. If p, d or f levels of Tl and Hg form a band edge, spin–orbit coupling mixes them, which can brighten a weak or forbidden transition, though not one that parity forbids, and can shrink the spread between polarisations.", "The onsets share the error of HSE06's gap. In our tests on 44 magnetic insulators of 3d metals, HSE06 missed the measured gap, mostly an edge of absorption, by 0.7 eV on average, and was usually too wide.", "The remaining notes are on the crystal's structure and ground state.", "In our tests on five chlorides and bromides, the gap in r²SCAN with a U was up to 1.5 eV too narrow.", "r²SCAN+U+rVV10 can choose the wrong magnetic order, or give one to a crystal that really has none."], "values": {"refractive_index_at_long_wavelengths": 1.93, "electronic_permittivity": 3.72, "refractive_index_at_589_nm": 1.99, "refractive_index_at_589_nm_by_polarisation": {"nearly perpendicular to the bc plane": 1.96, "along b": 2.0, "at 5° from c": 2.02}, "birefringence_at_long_wavelengths": 0.049, "birefringence_at_589_nm": 0.057, "abbe_number": 18, "onset_of_direct_absorption_at_1_per_μm_eV": 3.28, "onset_above_band_gap_eV": 0.16, "onset_of_direct_absorption_at_10_per_μm_eV": 3.84, "direct_absorption_at_589_nm_per_μm": 0, "efficiency_of_an_ideal_solar_cell_0.5_μm_thick_by_direct_absorption_percent": 2.1}, "structure": {"cell": {"a": 8.745, "b": 12.081, "c": 9.031, "beta": 110.85}, "sites": [["Tl", "4e", 0, 0.3547, 0.25], ["Hg", "4a", 0, 0, 0], ["Mn", "4e", 0, 0.6816, 0.25], ["Cl", "4e", 0, 0.0887, 0.25], ["Cl", "8f", 0.1259, 0.2059, 0.6133], ["Cl", "8f", 0.18, 0.4291, 0.9569]], "relaxed_in": "r²SCAN+U+rVV10 (U = 1.7 eV on Mn)", "starting_structure": "a calculated one from the Alexandria database"}, "ground_state": {"method": "r²SCAN+U+rVV10", "program": "dft", "energy_above_hull_meV_per_atom": 67, "magnetic_order": "antiferromagnetic"}, "notes_on_the_results": {"notes": ["Every transition is moved up by 0.74 eV, which makes the least direct gap 3.25 eV, as in HSE06. The band gap in HSE06 is 3.12 eV, and without phonons nothing is absorbed between the two.", "The transition across r²SCAN+U+rVV10's least direct gap is forbidden or nearly so: its Kane energy 2|p|²/m is under 0.01 eV. The first transition at that point whose mean Kane energy is 1 eV or more lies 2.59 eV higher.", "Some polarisation reaches 1 per μm at 3.25 eV, and at 3.47 eV all of them do, a spread of 0.22 eV. The first polarisation lies perpendicular to the bc plane and the last at 6° from c, 84° apart.", "Up to 10 eV, the mean ε₂, smoothed by 0.1 eV, has peaks of 1.6 at 4.8 eV and 5.1 at 7.0 eV.", "Sunlight (AM1.5G) offers 1.3 mA/cm² above the band gap of 3.12 eV, of which a film 500 nm thick on a mirror, with no reflection at its front, absorbs 0.8 by direct transitions. With only the radiative loss of a perfect absorber with that gap, a film's efficiency would be 2.1%."]}, "run_times": {"this_property": ["HSE06 single point with band energies (32 atoms, 8 k-points, bands at 4 k-points, spin-polarised): 65 s on 32 vCPUs (Intel Xeon).", "r²SCAN+U+rVV10 single point with independent-particle optics (32 atoms, 48 k-points, 24-point k-mesh for the optics, 344 bands, k·p interpolation between the k-points, spin-polarised): 4.7 min on 16 vCPUs (Intel Xeon).", "r²SCAN+U+rVV10 single point with independent-particle optics (32 atoms, 48 k-points, 1 k-point for the optics, 87 empty bands, spin-polarised): 1.8 min on 16 vCPUs (Intel Xeon).", "Together these used 2.3 vCPU-hours."]}}